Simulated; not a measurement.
{"formula": "AgAl3As2Te2", "space_group": "P-4m2", "property": "point defect", "of": {"defect": "Te on Al's site", "site": ["Al", "2f", 0.5, 0.5, 0.2775]}, "method": {"name": "r²SCAN+rVV10 supercell at one k-point, searched from several starting structures in PBEsol, corrected for its size, and set against HSE06's band edges", "program": "VASP 6.6.1, with our DFT code for the band edges and the permittivity, and pydefect 0.10.1 for the correction"}, "notes": ["The remaining notes are on the crystal's structure and ground state.", "r²SCAN+rVV10 puts Cu's and Ag's filled d levels too high, so such a compound's gap is typically 0.6 to 1.1 eV too narrow, and can close."], "caution": "Some of these results are doubtful; see the notes after them.", "values": {"host_band_gap_eV": 1.53, "stable_charges": [1, 0, -1, -2], "transition_levels": [{"charges": "+1/0", "above_valence_band_eV": 0.38, "below_conduction_band_eV": 1.15}, {"charges": "0/-1", "above_valence_band_eV": 0.44, "below_conduction_band_eV": 1.09}, {"charges": "-1/-2", "above_valence_band_eV": 1.29, "below_conduction_band_eV": 0.24}], "formation_energy_with_fermi_level_at_valence_band_top_eV": {"+1": 1.7, "0": 2.08, "-1": 2.52, "-2": 3.81, "-3": 5.5}, "formation_energy_with_fermi_level_in_mid_gap_eV": 1.76, "growth_for_these_energies": {"favours_the_defect": "most", "chemical_potentials_from_elements_at_0_K_eV": {"Te": -0.07, "Al": -1.22}, "in_equilibrium_with": ["the phases into which the crystal would decompose, in its place", "elemental As", "solid AlAs from the Materials Project", "solid Al₂Te₃ from the Materials Project"]}, "opposite_growth": {"chemical_potentials_from_elements_at_0_K_eV": {"Te": -0.55, "Al": -0.48}, "in_equilibrium_with": ["the phases into which the crystal would decompose, in its place", "elemental Ag", "solid AgAlTe₂ from the Materials Project", "solid Al₂Te₃ from the Materials Project"], "adds_to_formation_energy_eV": 1.22}, "unpaired_electrons": {"+1": 0, "0": 1, "-1": 0, "-2": 1}, "capture_of_a_carrier": {"charge_before": 0, "captures": "electron", "zero_phonon_line_eV": 1.09, "relaxation_energy_eV": 0.65, "mean_phonon_energy_meV": 16, "huang_rhys_factor": null, "classical_barrier_to_nonradiative_capture_eV": 0.08, "emission_peak_if_radiative_eV": 0.44, "emission_width_at_300_K_eV": 0.44}}, "structure": {"cell": {"a": 4.123, "c": 12.369}, "sites": [["Ag", "1a", 0, 0, 0], ["Al", "1d", 0, 0, 0.5], ["Al", "2f", 0.5, 0.5, 0.2775], ["As", "2g", 0, 0.5, 0.3886], ["Te", "2g", 0, 0.5, 0.8522]], "relaxed_in": "r²SCAN+rVV10", "starting_structure": "a calculated one, made by putting other elements into a structure from the Materials Project or the Crystallography Open Database and relaxing it with the learned potential PET-OMat"}, "ground_state": {"method": "r²SCAN+rVV10", "program": "our DFT code", "energy_above_hull_meV_per_atom": 32, "magnetic_order": "none"}, "notes_on_the_results": {"notes": ["Charges from +3 to −3 were calculated, in a supercell of 64 atoms whose images lie 11.7 Å apart. There, at one mean-value k-point, away from Γ, VASP relaxed 28 defect structures with PBEsol, and then, with r²SCAN+rVV10, the best at each charge that the defect held. A relaxation stops, often at its first step in the second functional, once it is predicted to gain under 4 meV more in the first or 8 meV in the second, and that gain is counted. One that runs out of steps may have up to 50 meV left. The size correction (after Kumagai and Oba) uses a static permittivity of 9.8. Of two sites it is on the one that is lowest at a charge of +3, by 0.11 eV in PBEsol. Its other charges were started only there, and on another site its levels may differ.", "Aligned by the mean electrostatic potential, HSE06's valence-band top lies 0.30 eV below r²SCAN+rVV10's, and its conduction-band bottom 0.13 eV above r²SCAN+rVV10's, whose gap is 1.10 eV with the supercell's settings. These values leave out spin–orbit coupling, which narrows the ground state's gap by 0.03 eV. Unless it is said below, a deep level stays put while those edges move, so its depth changes by that edge's shift.", "At a charge of +1, it has 2 As at 2.74 to 2.78 Å and 2 Te at 2.97 Å, where Al had 2 As at 2.48 Å and 2 Te at 2.61 Å. At a charge of 0, with one unpaired electron and 79% of the atoms' spin on one Te and one As, it has 2 As at 2.72 to 3.21 Å and 2 Te at 2.92 Å, where Al had 2 As at 2.48 Å and 2 Te at 2.61 Å, and lies 0.8 Å off the site. At a charge of −1, it has 2 As at 2.73 to 2.80 Å, 2 Te at 2.94 to 3.40 Å and 1 Al at 3.02 Å, where Al had 2 As at 2.48 Å and 2 Te at 2.61 Å, and lies 1.0 Å off the site, and one Te atom has moved 1.0 Å away from the defect's site. At a charge of −2, with one unpaired electron and 69% of the atoms' spin on one Te and one As, it has 2 Al at 2.78 to 3.57 Å, 2 As at 2.79 to 3.14 Å, 1 Te at 2.91 Å and 1 Ag at 3.59 Å, where Al had 2 As at 2.48 Å and 2 Te at 2.61 Å (of which 1 Te is now 3.41 Å away), and lies 1.3 Å off the site, and one Te atom has moved 1.2 Å away from the defect's site.", "At a charge of −3 it or the atoms near it can rearrange, but the best such structure that was found misses being stable by 0.15 eV where it comes nearest: it has 2 Al at 2.70 to 2.79 Å, 1 As at 2.72 Å and 1 Te at 3.06 Å, where Al had 2 As at 2.48 Å and 2 Te at 2.61 Å (of which 1 As is now 3.48 Å away and 1 Te is now 3.55 Å away), and lies 1.6 Å off the site, and one As atom has moved 1.3 Å away from the defect's site.", "These energies put the crystal 32 meV per atom above its competing phases of other formulas, so it is taken as level with them, which narrows the chemical potentials' range or fixes them.", "At a charge of 0 the defect can capture an electron from the conduction-band bottom, which frees 1.09 eV. The atoms then move, by 19.2 amu^½ Å in mass-weighted distance, and give 0.65 eV to phonons, so the emission peaks at 0.44 eV. Of that relaxation, 0.03 eV is the correction for the cell's size, mostly for the ions' polarisation beyond it. The motion and its forces are only those within the cell. By the forces that set off that motion, the phonons' mean energy is 16 meV, and so the Huang–Rhys factor is 42. That makes the band 0.24 eV wide at half its height in the cold, and 0.44 eV at 300 K. The two states' parabolas cross 0.08 eV up, which is the classical barrier to capture without light. Any error in HSE06's gap passes into these energies. Stiff modes rule the phonons' mean energy, and far softer ones the atoms' motion, so that Huang–Rhys factor can't be trusted. In our tests in GaN, this method's emission peaks were 0.15 to 0.9 eV too low.", "That near the conduction-band bottom, and at so high a charge, (−1/−2) may not lie in the gap at all, given the error of the correction for the cell's size.", "The charge 0 is stable by only 0.03 eV, which is within this method's error, so it may not be stable at all. Only the nearest neighbours are listed, so longer bonds may be left out."], "on_the_method": {"known_error": "This sort of defect wasn't checked systematically, but donors' levels deeper than 0.1 eV were 0.4 eV from measured ones on average, and anion vacancies' 0.6 eV; formation energies were 0.5 eV off for Schottky and Frenkel pairs, nearly all in halides, and a like calculation of neutral oxygen vacancies was 0.8 eV off."}}, "run_times": {"this_property": ["Our DFT code, r²SCAN single point, 2 runs (8 atoms): 10 s (50 k-points) and 10 s (243 k-points) on 4 vCPUs.", "Our DFT code, r²SCAN single point with band energies, 2 runs (8 atoms, 50 k-points): 9 s (bands at 10 k-points) and 12 s (bands at 42 k-points) on 4 vCPUs (AMD EPYC).", "Our DFT code, HSE06 single point with band energies (8 atoms, 147 k-points, bands at 3 k-points): 1.8 min on 16 vCPUs (AMD EPYC).", "Our DFT code, r²SCAN single point with band energies (8 atoms, 147 k-points, bands at 4 k-points): 8 s on 4 vCPUs (AMD EPYC).", "Our DFT code, r²SCAN DFPT Γ-point phonons, permittivity and Born charges with their ground state (8 atoms, 128 k-points, 432-point k-mesh for the density and further k-points of its own for the field's response): 54 s on 16 vCPUs (AMD EPYC).", "pydefect, finite-size charge corrections, 34 runs: 2 to 3 s each on 4 vCPUs (AMD EPYC), summing to 79 s.", "Its runs, timed or not, include those on the perfect crystal, and any on an element, but not those behind its hull of competing phases."]}}